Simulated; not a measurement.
{"formula": "Sc2Mg3Zr3", "space_group": "Amm2", "property": "relaxed structure and formation energy", "method": {"name": "r²SCAN", "program": "dft", "known_error": "On alloys and other crystals with few anions or none in our tests, it missed measured formation enthalpies by 0.05 eV per atom and volumes by 1.5% on average. Its competing phases and elements may have used any of our builds. Put on one zero, their energies agreed within 0.13 meV per atom in nine of ten, but about one magnetic run in fifty ended in another state."}, "notes": ["A learned potential took the relaxation's first steps, and DFT finished it. No distortion of lower symmetry was looked for, except any that an order of spins or orbitals brings, so the crystal may be unstable against one.", "The hull is built from a list of measured and predicted phases of these elements, in the same method. Most of those were relaxed by a learned potential and then loosely by DFT, which in a few left the potential's cell as it was.", "In our tests the cohesive energies of 22 transition metals missed by 0.4 eV per atom on average, and a compound carries its elements' errors in proportion.", "The states at the Fermi level are averaged over about 0.1 eV.", "A label such as Sc1 counts that element's sites, in the structure's order.", "The formation energy is relative to hcp Sc (ferromagnetic in r²SCAN, unlike the real metal; the moments lower that metal by about 40 meV per Sc atom), hcp Mg and ω-Zr (lower in r²SCAN than its usual form).", "Our list of phases has no other structure of this formula, so none was compared."], "caution": "Some of these results are doubtful; see the notes after them.", "values": {"formation_energy_eV_per_atom": 0.066, "energy_above_hull_meV_per_atom": 113, "cohesive_energy_eV_per_atom": 3.72, "band_gap_eV": 0.0, "states_at_fermi_level_per_eV_per_atom": 0.7, "unenhanced_sommerfeld_coefficient_mJ_per_K2_per_mol_of_atoms": 1.65, "density_g_per_cm3": 3.91, "volume_Å3_per_atom": 23.14, "magnetic_order": "antiferromagnetic", "kind_of_order_is_decided_in_this_method": false, "net_moment_μB_per_formula_unit": 0.0, "dimensions_of_bonding": 3, "is_polar": true, "nearest_neighbours_Å": {"Zr–Zr": 3.03, "Mg–Mg": 3.05, "Sc–Mg": 3.15, "Sc–Zr": 3.15}, "neighbours": {"Sc1": "6 Mg (2 at 3.15 and 4 at 3.16 Å) and 6 Zr (2 at 3.17, 2 at 3.18 and 2 at 3.43 Å) [anticuboctahedron]", "Sc2": "6 Zr (2 at 3.15 and 4 at 3.16 Å) and 6 Mg (2 at 3.16, 2 at 3.22 and 2 at 3.39 Å) [anticuboctahedron]", "Mg1": "4 Sc (2 at 3.15 and 2 at 3.16 Å), 4 Mg at 3.20 Å and 4 Zr (2 at 3.27 and 2 at 3.34 Å) [anticuboctahedron]", "Mg2": "4 Mg (1 at 3.05, 2 at 3.20 and 1 at 3.24 Å), 4 Zr (2 at 3.16, 1 at 3.22 and 1 at 3.39 Å) and 4 Sc (2 at 3.16, 1 at 3.22 and 1 at 3.39 Å) [anticuboctahedron]", "Zr1": "4 Zr at 3.08 Å, 4 Sc (2 at 3.15 and 2 at 3.17 Å) and 4 Mg (2 at 3.22 and 2 at 3.39 Å) [anticuboctahedron]", "Zr2": "4 Zr (1 at 3.03, 2 at 3.08 and 1 at 3.27 Å), 4 Sc (2 at 3.16, 1 at 3.18 and 1 at 3.43 Å) and 4 Mg (2 at 3.16, 1 at 3.27 and 1 at 3.34 Å) [anticuboctahedron]"}, "lowest_mixture_of_other_formulas": [{"formula": "ScMg2Zr", "space_group": "P4mm", "share_of_atoms": 0.696, "formation_energy_eV_per_atom": -0.057, "structure_is_from": "Alexandria"}, {"formula": "ScZr8", "space_group": "P6/mmm", "share_of_atoms": 0.196, "formation_energy_eV_per_atom": -0.02, "structure_is_by_analogy": true}, {"formula": "Sc2MgZr", "space_group": "P4/mmm", "share_of_atoms": 0.109, "formation_energy_eV_per_atom": -0.032, "structure_is_from": "OQMD"}], "energy_above_that_mixture_meV_per_atom": 113}, "structure": {"cell": {"a": 5.066, "b": 6.291, "c": 11.618}, "sites": [["Sc", "2a", 0, 0, 0], ["Sc", "2b", 0.5, 0, 0.3405], ["Mg", "2a", 0, 0, 0.5031], ["Mg", "4e", 0.5, 0.2426, 0.0967], ["Zr", "2b", 0.5, 0, 0.8362], ["Zr", "4d", 0, 0.2404, 0.7592]], "relaxed_in": "r²SCAN", "before_relaxation": {"source": "a calculated one from the Open Quantum Materials Database", "space_group": "Amm2", "cell": {"a": 5.044, "b": 6.294, "c": 11.489}, "sites": [["Sc", "2a", 0, 0, 0], ["Sc", "2b", 0.5, 0, 0.333], ["Mg", "2a", 0, 0, 0.5007], ["Mg", "4e", 0.5, 0.2444, 0.0909], ["Zr", "2b", 0.5, 0, 0.8327], ["Zr", "4d", 0, 0.2395, 0.7565]]}}, "notes_on_the_results": {"notes": ["The magnetic order is undecided, since the lowest states are too close to rank with confidence. Only some starts reach its moments, and DFT often gives such a metal moments that the real one lacks, so this one's may not be real."]}, "run_times": {"relaxation_and_ground_state": ["The learned potential PET-MAD, first guess at the structure, which DFT may not use (8 atoms): 12 s on 4 vCPUs (Intel Xeon).", "r²SCAN single point, 8 runs (8 atoms): from 17 s (240 k-points, light settings) to 2.0 min (288 k-points, spin-polarised, light settings) on 4 vCPUs, summing to 6.0 min.", "r²SCAN single point, 10 runs (spin-polarised): from 19 s (16 atoms, 120 k-points, light settings) to 2.0 min (16 atoms, 288 k-points) on 16 vCPUs, summing to 8.9 min.", "r²SCAN relaxation, 3 runs: from 10 s (8 atoms, 504 k-points, 4 steps) to 72 s (16 atoms, 108 k-points, spin-polarised, 5 steps) on 16 vCPUs (AMD EPYC), summing to 1.8 min.", "r²SCAN single point with band energies (16 atoms, 288 k-points, bands at 198 k-points, spin-polarised): 89 s on 16 vCPUs (AMD EPYC).", "Together these used 3.7 vCPU-hours."]}}